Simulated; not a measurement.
{"step": "CHCCHCHCHC* → CHCCH* + CHCHC*", "face": "Rh(211)", "about": "Part of a network of reactions for the thermal atomic layer deposition of Rh on itself. The slab was cut from the crystal at rev-vdW-DF2's lattice (a = 3.811 Å), and is 8.4 Å thick, with its lowest 50% of atoms held. It has (111) terraces three atoms wide, between (100) steps. In rev-vdW-DF2's tests of this slab with Cl, CO and an adatom, a finer k-mesh than the energies' moved an energy of adsorption by up to 0.02 eV (1.3%), a wider cell (where the site was the same) by 0.006 eV (0.4%), and more held layers by 0.03 eV (1.7%), where the percentages are of those energies' mean size. The clean slab has no moment in rev-vdW-DF2, but r²SCAN+rVV10 has a magnetic state that is 2 meV an atom lower, which isn't used.", "method": "Plane-wave PAW DFT in our DFT code. rev-vdW-DF2 made the structures and vibrations, from starts that learned potentials proposed, and r²SCAN+rVV10, optB88-vdW and RPBE are single points on those structures. optB88-vdW is close kin to rev-vdW-DF2, so their agreement shows little, and RPBE has no dispersion, so it binds large fragments too weakly. A star marks what is adsorbed. Each fragment is alone in its cell on a clean face, where a film that grows is crowded and rough. Energies are electronic, with no zero-point energy unless they say so. The slab is Rh72, with its lowest 36 atoms held, in a cell of 1.07 nm² by 25 Å, with a dipole correction. Its k-mesh is 2×2 shifted for structures and 3×3 for energies, which are extrapolated from a Gaussian smearing of 0.2 eV. Each energy had a search for lower electronic states. rev-vdW-DF2's also tested for a magnet, and the other methods have spin only where it found one. Wavenumbers are with the slab held still, so by the reduced mass the stretch of a bond to one of its atoms is too low, by up to about half where that atom is much the lighter. Reactants and products are each at their lowest found, and apart, from runs that aren't among those timed here. Atoms count as bonded within 1.22 times the sum of their covalent radii plus 0.1 Å, and hollows of different stacking aren't told apart.", "search": "The learned potential PET-MAD began 18 scans and 40 guesses with the bonds half made, and refined the lowest, which it also tried at 24 other places. Another learned potential climbed from 32 copies of the lowest tops. DFT tried 2 of the lowest paths, and a lower one may exist. Moves between sites and conformers are taken to be faster than the step. One calculator jumped between all these structures, which is the likely cause of any warning on its trajectory's energy.", "known_errors": ["Against 15 barriers of small molecules on Ru, Rh, Ir and NiAl, derived from measurements (three are those of functionals that match molecular beams, one of them RPBE), the mean absolute error was 0.41 eV (46% of the mean size) in rev-vdW-DF2, 0.50 (55%) in r²SCAN+rVV10, 0.35 (39%) in optB88-vdW and 0.16 (18%) in RPBE. On average rev-vdW-DF2 put the 7 from the gas 0.56 eV (77%) too low, the 5 splittings on the surface 0.29 eV (31%) too low and the 3 recombinations 0.28 eV (22%) too high. In rev-vdW-DF2, 29 differences between them of over 0.2 eV (0.87 on average) were 58% off, and 86% had the right sign. So rev-vdW-DF2 missed our pass mark (0.2 eV and 25%, with differences under 50% off and 85% right in sign). RPBE met it. Trends between faces are barely tested. No measured case had a halogen, a precursor or a large ligand, or was on Mo or a silicide.", "A random 162 steps were searched again on PET-MAD alone, about three times as hard and from another seed. In rev-vdW-DF2 its top was over 0.1 eV lower (about 14% of a typical barrier) in 24, and that much higher in 11. Only 10 of the lower ones were converged saddles that lead to the products, and those were at most 0.5 eV lower.", "As a test of the program alone, VASP made r²SCAN+rVV10 single points on the same structures for 1099 steps of smaller fragments without spin. Its barriers differed from our DFT code's by a mean 0.004 eV (0.6% of their mean size), and by at most 0.03."], "outcome": "The top is a saddle that was converged on DFT's forces, with a negative curvature along its mode. DFT relaxations from its two sides gave the structures before and after it. Those could stop at 0.05 eV/Å, so either may be a shelf and no true minimum.", "top_above_the_reactants_eV": {"rev-vdW-DF2": 1.32, "r²SCAN+rVV10": 1.34, "optB88-vdW": 1.43, "RPBE": 1.42, "range": "0.11 eV, 8% of their mean size (0.11 eV without RPBE)"}, "reaction_energy_eV": {"rev-vdW-DF2": 0.15, "r²SCAN+rVV10": 0.08, "optB88-vdW": 0.17, "RPBE": 0.07, "range": "0.10 eV, 85% of their mean size (0.09 eV without RPBE)", "signs": "agree"}, "rates": {"about": "By transition-state theory, at kT/h over the highest in free energy of the top and the two sides, with no tunnelling, diffusion or count of equivalent paths. Where two fragments meet, a constant is per site, and is to be multiplied by both coverages. The adsorbate's atoms vibrate harmonically on a rigid slab, with imaginary modes and those under 50 cm⁻¹ raised to that, which understates the entropy of what is loosely bound.", "°C": [200, 300, 400], "forward": {"rev-vdW-DF2_zero_point_change_to_the_top_eV": -0.1, "rev-vdW-DF2_prefactor_over_the_top_at_300_°C_per_s": "1.2e+13", "log10_rate_constant_per_s": {"rev-vdW-DF2": [0.0, 2.4, 4.0], "r²SCAN+rVV10": [-0.1, 2.2, 3.9], "optB88-vdW": [-1.1, 1.5, 3.3], "RPBE": [-1.0, 1.5, 3.3], "range": [1.1, 0.9, 0.7], "range_without_RPBE": [1.1, 0.9, 0.7]}}, "backward": {"rev-vdW-DF2_zero_point_change_to_the_top_eV": 0.01, "rev-vdW-DF2_prefactor_over_the_top_at_300_°C_per_s": "5.4e+12", "log10_rate_constant_per_s": {"rev-vdW-DF2": [0.1, 2.3, 3.9], "r²SCAN+rVV10": [-0.8, 1.6, 3.3], "optB88-vdW": [-0.8, 1.6, 3.3], "RPBE": [-1.7, 0.8, 2.6], "range": [1.8, 1.5, 1.3], "range_without_RPBE": [0.9, 0.7, 0.6]}}}, "in_rev-vdW-DF2": {"apart": {"CHCCHCHCHC*": "C to 3 Rh; C to 1 Rh (×3); C to 2 Rh (×2)", "CHCCH*": "C to 2 Rh (×3)", "CHCHC*": "C to 3 Rh; C to 1 Rh; C to 2 Rh"}, "along_the_path": {"before": {"eV_against_the_top_on_the_structures_mesh": -0.88, "parting_C4–C6_Å": 1.45, "bonded": "C to 3 Rh (×3); C to 1 Rh (×3)"}, "top": {"eV_against_the_top_on_the_structures_mesh": 0.0, "parting_C4–C6_Å": 1.95, "bonded": "C to 3 Rh; C to 1 Rh; C to 2 Rh (×4)"}, "after": {"eV_against_the_top_on_the_structures_mesh": -0.81, "parting_C4–C6_Å": 2.79, "bonded": "C to 3 Rh (×2); C to 1 Rh; C to 2 Rh (×3)"}}, "at_the_top": {"bonds_to_the_slab_Å": {"C1–Rh(s)": [1.98, 1.99, 2.02], "C2–Rh(s)": [2.35], "C4–Rh(s)": [2.0, 2.53], "C6–Rh(s)": [2.07, 2.22], "C8–Rh(s)": [2.1, 2.19], "C9–Rh(s)": [1.98, 2.17]}, "own_bonds_Å": {"C1–C2": 1.44, "C2–C4": 1.42, "C6–C8": 1.43, "C8–C9": 1.41}, "bader_charge_e": -0.88, "bader_charges_e": {"C1": -0.31, "C2": -0.06, "C4": -0.15, "C6": -0.21, "C8": -0.18, "C9": -0.24}, "work_function_eV": {"clean": 5.15, "with_it": 4.49}, "d_band_centre_of_the_bonded_atoms_when_clean_eV": -1.77, "largest_move_of_a_slab_atom_Å": 0.21, "wavenumbers_cm-1": "530i 173 239 279 288 367 385 414 453 477 519 532 590 673 723 744 765 861 959 1010 1027 1072 1122 1197 1304 1321 2982 2999 3005 3046", "structure_Å": "C1 0.00 0.00 0.13; C2 -0.66 -0.49 1.31; H3 -0.97 0.24 2.07; C4 -0.62 -1.87 1.63; H5 -0.94 -2.21 2.62; C6 1.01 -2.88 1.27; H7 1.24 -3.14 2.31; C8 1.93 -2.17 0.44; C9 3.29 -1.86 0.57; H10 3.90 -2.17 1.44; Rh(s) -1.19 0.49 -1.40; Rh(s) 0.94 -1.24 -1.16; Rh(s) 1.24 1.38 -0.57; Rh(s) -2.53 -1.23 0.10; Rh(s) -0.65 -3.10 0.05; Rh(s) 1.51 -4.69 0.08; Rh(s) 3.02 -2.94 -1.29; Rh(s) 3.44 -0.28 -0.62"}}, "run_times": ["a search for a fragment's poses with the learned potential PET-MAD (82 atoms): 911 s on 16 vCPUs (Intel Xeon).", "a search for a step's saddles with the learned potential PET-MAD (82 atoms): 412 s on 16 vCPUs (AMD EPYC).", "rev-vdW-DF2 search for a saddle and its ends in our DFT code, with the learned potential PET-MAD choosing the steps (82 atoms): 1,515 s on 16 vCPUs (Intel Xeon).", "rev-vdW-DF2 relaxation of a slab in our DFT code (72 atoms): 34 s on 16 vCPUs (AMD EPYC).", "rev-vdW-DF2 single point on a slab in our DFT code, with a search for lower electronic states, 3 runs (72 to 82 atoms): 25 to 363 s each on 16 vCPUs (AMD EPYC).", "r²SCAN+rVV10 single point on a slab in our DFT code, with a search for lower electronic states, 2 runs (72 to 82 atoms): 122 to 163 s each on 16 vCPUs (AMD EPYC).", "optB88-vdW single point on a slab in our DFT code, with a search for lower electronic states, 2 runs (72 to 82 atoms): 38 to 85 s each on 16 vCPUs (AMD EPYC, Intel Xeon).", "RPBE single point on a slab in our DFT code, with a search for lower electronic states, 2 runs (72 to 82 atoms): 29 to 66 s each on 16 vCPUs (AMD EPYC).", "searches for saddles and their ends with a learned potential, and not DFT (82 atoms): 24 s on one shared H100.", "rev-vdW-DF2 force constants of an adsorbate by finite differences in our DFT code, 2 runs (82 atoms): 1,034 to 1,894 s each on 16 vCPUs (Intel Xeon)."]}